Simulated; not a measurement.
{"material": "amorphous SiO₂/largely crystalline HfO₂ with an oxide layer of 75% Sr and 25% La", "family": "dipole layers between amorphous silica and largely crystalline hafnia", "design": {"dopant": "La", "codopant": "Sr", "share": 75}, "added_cations_1e14_per_cm2": {"La": 1.81, "Sr": 5.44}, "method": "Learned potentials made this structure. NEP89 quenched the two films, and PET-MAD relaxed them, and then, with every mass set to 25 u, melted the middle of the stack at 5000 K, held it at 3200 K for 4.5 ps, cooled it to 1400 K in 9 ps and then to 100 K, and relaxed it. r²SCAN at 500 eV (PAW, Γ point, dipole correction) then relaxed it for up to 12 steps, towards 0.12 eV/Å. Atoms tagged 0 stayed where the potentials put them, and those tagged 2 moved as one body. The undoped stacks' and crystalline oxides' values were calculated beforehand in the DFT code, with the same PAW files. A threshold shift is the vacuum step of a blank, which is the same stack with a layer of HfO₂, less this stack's.", "check_against_measurements": "This method missed its check: for six elements, differences between mean shifts were 0.32 V off, where 0.25 was allowed and predicting no change gives 0.44. That supports a large change's direction, and not its size. The other quantities are unchecked. Measured with Sr alone, in other stacks: the most negative of five caps of unknown dose (Kirsch et al., Applied Physics Letters, 2008), whose shifts were 0.25 to 0.6 V in size (Sivasubramani et al., VLSI Symposium 2007).", "limits": "There is no silicon channel, gate metal or fixed charge, and the layer was put at the interface by hand. The potentials have no explicit long-range electrostatics. PET-MAD's energies favour large dipoles more than r²SCAN's do, so it probably exaggerates differences between layers. The slab's free faces can set its gap. The melt's height is fixed by an assumed volume for each oxide, which the added thickness mostly repeats.", "note": "This is one small glass. Its step scatters from glass to glass by 0.6 to 1.2 V, depending on the layer, so only the mean of many is a prediction. A state's shares are as the DFT code divides it among the atoms, and another division would give other shares.", "zero_of_the_shifts": "The blank only adds HfO₂ to HfO₂, which should shift nothing, yet its vacuum step lies 0.26 ± 0.05 V from that of the stack with no layer, for an unknown cause. So the zero of these shifts is unsure by about that much, and those from the blank were mostly more negative than the measured ones.", "threshold_shift_of_all_cells_V": {"mean": -1.017, "standard_error": 0.077, "cells": 128, "mean_from_the_stack_with_no_layer": -0.752}, "r2SCAN": {"vacuum_step_hafnia_less_silica_eV": -0.465, "slab_gap_eV": 3.645, "highest_filled_state_shares": {"O": 0.95, "Si": 0.02, "Hf": 0.01, "La": 0.0, "Sr": 0.02}, "lowest_empty_state_shares": {"O": 0.06, "Si": 0.01, "Hf": 0.0, "La": 0.93, "Sr": 0.0}, "threshold_shift_V": -1.143, "largest_force_left_eV_per_angstrom": 0.109, "dopants": {"La": {"effective_coordination_number": 5.0, "oxygen_bond_angstrom": 2.435, "share_of_its_oxygens_on_Si": 0.8, "share_of_its_oxygens_on_Hf": 0.2}, "Sr": {"effective_coordination_number": 5.47, "oxygen_bond_angstrom": 2.546, "share_of_its_oxygens_on_Si": 0.6, "share_of_its_oxygens_on_Hf": 0.52}}, "Si_O_Si_bridges": 41, "oxygens_on_one_Si": 14, "O_O_bonds": 0}, "structure_from_the_learned_potentials": {"cell_angstrom": [10.5, 10.5, 29.0], "elements": "O O O Si O Si O Si O O O Si Si O Si O Si O O Si O O O Si Si O O O Si Si O Si O Si O Si O Si O Si O O Si O Si O O O O Si O O O O O O O O O O Si O Si O Si O O O O O Si O Hf Hf O Hf O O O O O O Hf O Hf Hf O Hf O Hf O O O O O Hf Hf Hf O O Hf O Hf O O O O Hf Hf O O O Hf O O O Hf O O Hf O O O Hf O O O O O O Hf O Hf O O O Hf O O Hf O O Hf O La Sr O O Sr Sr O Sr Sr O O O O O O La Sr", "tags": "11101001101000111110100100000011100101010110010010110101001111001000111022211212212212111122111211121212112121212212112221222121211121221212122111111111111111111", "positions_angstrom": [[2.766, 5.908, 9.946], [5.814, 5.545, 9.618], [3.546, 9.789, 11.978], [3.048, 6.274, 8.382], [6.271, 8.063, 10.022], [3.704, 4.766, 5.917], [3.866, 1.414, 7.427], [2.735, 3.132, 11.906], [0.836, 1.636, 8.568], [5.513, 8.206, 5.302], [6.476, 8.789, 12.604], [8.765, 9.824, 6.235], [5.03, 0.634, 8.244], [2.208, 0.648, 5.478], [3.245, 6.185, 11.494], [1.978, 2.544, 13.176], [5.63, 7.053, 8.936], [8.684, 0.343, 12.099], [8.255, 1.452, 9.805], [8.962, 6.721, 6.426], [5.945, 3.581, 16.023], [8.94, 5.704, 7.706], [10.147, 10.12, 5.39], [0.698, 2.755, 9.74], [7.987, 1.631, 8.222], [7.657, 6.452, 5.456], [0.04, 3.918, 8.863], [5.44, 9.821, 7.353], [5.764, 9.775, 5.746], [8.961, 4.293, 8.502], [1.038, 9.49, 13.05], [2.496, 8.836, 12.909], [2.227, 10.49, 9.882], [3.611, 1.467, 5.827], [2.461, 5.691, 5.314], [6.161, 7.609, 11.612], [8.666, 0.412, 7.425], [10.49, 4.881, 14.754], [1.766, 6.825, 7.561], [0.952, 0.063, 8.906], [6.324, 6.992, 7.5], [8.172, 4.48, 9.886], [6.022, 2.078, 15.325], [6.371, 1.542, 8.294], [6.106, 6.777, 5.894], [10.411, 1.998, 10.98], [8.414, 3.063, 7.572], [5.112, 5.533, 5.491], [2.29, 7.339, 12.129], [1.471, 6.856, 5.952], [4.762, 0.252, 9.792], [10.175, 10.11, 9.832], [4.819, 0.511, 5.15], [3.284, 4.666, 12.176], [8.879, 8.308, 6.831], [6.491, 3.743, 11.727], [3.632, 4.993, 7.537], [3.628, 3.132, 5.504], [0.426, 6.337, 14.226], [1.271, 4.166, 15.545], [9.384, 0.734, 10.729], [3.339, 8.627, 14.257], [1.202, 9.896, 5.897], [1.726, 8.403, 5.417], [6.876, 4.966, 10.743], [1.096, 9.805, 7.501], [4.09, 7.516, 8.58], [7.354, 10.024, 5.418], [9.298, 5.104, 15.922], [3.794, 1.87, 11.441], [3.481, 0.358, 10.801], [10.402, 6.494, 5.684], [4.135, 9.385, 23.416], [9.391, 9.38, 23.428], [5.281, 0.632, 23.85], [3.28, 9.426, 19.692], [2.109, 4.119, 20.075], [0.355, 2.38, 22.031], [5.776, 0.876, 16.41], [5.607, 5.884, 22.031], [5.277, 4.135, 23.845], [7.543, 8.418, 17.818], [4.131, 5.882, 23.415], [8.137, 2.38, 21.845], [5.745, 0.886, 18.504], [1.472, 0.632, 22.313], [9.473, 4.21, 19.946], [8.692, 6.995, 16.586], [2.002, 9.361, 18.115], [8.376, 5.89, 19.762], [0.358, 9.382, 22.033], [8.132, 5.884, 21.844], [0.806, 0.946, 15.936], [10.385, 8.013, 16.613], [7.172, 5.84, 17.932], [1.467, 7.631, 22.309], [6.032, 4.11, 18.074], [2.974, 2.266, 19.7], [9.893, 9.71, 18.742], [2.841, 0.637, 23.788], [0.737, 0.576, 17.906], [0.034, 7.627, 23.843], [2.974, 6.005, 19.68], [5.277, 7.633, 23.846], [4.821, 7.288, 16.552], [7.228, 0.536, 19.994], [8.095, 0.633, 23.806], [5.628, 7.441, 18.281], [4.132, 2.382, 23.418], [4.308, 0.699, 20.003], [2.88, 5.879, 21.826], [6.916, 7.541, 20.194], [1.468, 4.13, 22.31], [2.886, 9.393, 21.828], [2.119, 2.138, 17.882], [5.612, 9.385, 22.036], [8.448, 2.534, 19.75], [4.217, 7.635, 19.807], [2.838, 4.134, 23.784], [9.389, 2.378, 23.427], [0.352, 5.879, 22.028], [4.831, 1.912, 14.197], [8.092, 7.633, 23.801], [6.723, 4.133, 22.327], [0.034, 4.129, 23.845], [4.645, 2.653, 18.528], [2.885, 2.38, 21.827], [9.708, 6.212, 18.289], [2.838, 7.634, 23.778], [9.922, 1.914, 18.611], [8.205, 9.131, 19.667], [9.723, 3.935, 13.69], [9.386, 5.878, 23.427], [7.343, 1.956, 14.345], [8.091, 4.132, 23.801], [8.141, 9.39, 21.845], [0.429, 7.845, 18.637], [0.038, 0.629, 23.848], [1.752, 7.721, 20.243], [6.727, 0.634, 22.33], [5.046, 9.488, 18.366], [5.611, 2.382, 22.037], [6.722, 7.633, 22.328], [1.842, 6.312, 18.097], [6.335, 1.473, 12.276], [7.462, 4.772, 14.146], [1.725, 0.656, 20.1], [7.822, 7.294, 14.85], [5.683, 8.845, 15.002], [2.278, 7.15, 15.799], [4.62, 5.418, 18.67], [10.191, 1.57, 13.728], [9.598, 8.04, 13.186], [2.0, 3.295, 10.461], [4.728, 6.817, 11.759], [7.24, 6.287, 11.724], [7.216, 2.42, 18.176], [6.907, 4.164, 20.092], [9.488, 7.658, 20.186], [2.634, 2.292, 15.446], [0.429, 4.164, 17.919]]}, "structure_after_r2SCAN": {"cell_angstrom": [10.5, 10.5, 29.0], "elements": "O O O Si O Si O Si O O O Si Si O Si O Si O O Si O O O Si Si O O O Si Si O Si O Si O Si O Si O Si O O Si O Si O O O O Si O O O O O O O O O O Si O Si O Si O O O O O Si O Hf Hf O Hf O O O O O O Hf O Hf Hf O Hf O Hf O O O O O Hf Hf Hf O O Hf O Hf O O O O Hf Hf O O O Hf O O O Hf O O Hf O O O Hf O O O O O O Hf O Hf O O O Hf O O Hf O O Hf O La Sr O O Sr Sr O Sr Sr O O O O O O La Sr", "tags": "11101001101000111110100100000011100101010110010010110101001111001000111022211212212212111122111211121212112121212212112221222121211121221212122111111111111111111", "positions_angstrom": [[2.753, 5.912, 9.936], [5.797, 5.524, 9.586], [3.588, 9.805, 11.949], [3.048, 6.274, 8.382], [6.297, 8.052, 9.988], [3.704, 4.766, 5.917], [3.866, 1.414, 7.427], [2.796, 3.122, 11.82], [0.868, 1.643, 8.524], [5.513, 8.206, 5.302], [6.481, 8.802, 12.538], [8.765, 9.824, 6.235], [5.03, 0.634, 8.244], [2.208, 0.648, 5.478], [3.263, 6.184, 11.473], [2.048, 2.452, 13.05], [5.627, 7.039, 8.93], [8.745, 0.234, 12.025], [8.28, 1.443, 9.8], [8.962, 6.721, 6.426], [6.081, 3.414, 15.824], [8.94, 5.704, 7.706], [10.147, 10.12, 5.39], [0.726, 2.752, 9.706], [7.987, 1.631, 8.222], [7.657, 6.452, 5.456], [0.04, 3.918, 8.863], [5.44, 9.821, 7.353], [5.764, 9.775, 5.746], [8.961, 4.293, 8.502], [1.068, 9.509, 12.922], [2.534, 8.863, 12.869], [2.263, 10.5, 9.854], [3.611, 1.467, 5.827], [2.461, 5.691, 5.314], [6.185, 7.595, 11.576], [8.666, 0.412, 7.425], [10.621, 4.729, 14.523], [1.766, 6.825, 7.561], [0.988, 0.077, 8.889], [6.324, 6.992, 7.5], [8.176, 4.481, 9.878], [6.205, 1.919, 15.138], [6.371, 1.542, 8.294], [6.106, 6.777, 5.894], [10.46, 1.955, 10.928], [8.414, 3.063, 7.572], [5.112, 5.533, 5.491], [2.335, 7.355, 12.107], [1.471, 6.856, 5.952], [4.796, 0.201, 9.774], [10.206, 10.087, 9.773], [4.819, 0.511, 5.15], [3.31, 4.661, 12.139], [8.879, 8.308, 6.831], [6.482, 3.714, 11.671], [3.632, 4.993, 7.537], [3.628, 3.132, 5.504], [0.524, 6.183, 13.967], [1.431, 4.073, 15.322], [9.433, 0.697, 10.681], [3.356, 8.662, 14.225], [1.202, 9.896, 5.897], [1.726, 8.403, 5.417], [6.859, 4.945, 10.711], [1.096, 9.805, 7.501], [4.09, 7.516, 8.58], [7.354, 10.024, 5.418], [9.444, 4.94, 15.705], [3.861, 1.891, 11.326], [3.516, 0.364, 10.774], [10.402, 6.494, 5.684], [4.385, 9.195, 23.165], [9.642, 9.19, 23.177], [5.532, 0.442, 23.599], [3.506, 9.232, 19.436], [2.339, 3.929, 19.827], [0.606, 2.19, 21.78], [6.007, 0.694, 16.198], [5.857, 5.694, 21.78], [5.528, 3.945, 23.594], [7.758, 8.257, 17.579], [4.381, 5.692, 23.164], [8.388, 2.19, 21.594], [5.977, 0.696, 18.291], [1.723, 0.442, 22.062], [9.694, 4.027, 19.695], [8.879, 6.849, 16.352], [2.224, 9.171, 17.866], [8.602, 5.708, 19.514], [0.609, 9.192, 21.782], [8.383, 5.694, 21.593], [1.01, 0.804, 15.749], [10.591, 7.841, 16.365], [7.389, 5.666, 17.688], [1.718, 7.441, 22.058], [6.253, 3.934, 17.866], [3.216, 2.08, 19.464], [10.115, 9.532, 18.498], [3.092, 0.447, 23.537], [0.97, 0.393, 17.699], [0.285, 7.436, 23.592], [3.194, 5.818, 19.436], [5.528, 7.442, 23.595], [5.012, 7.062, 16.322], [7.465, 0.351, 19.758], [8.346, 0.442, 23.555], [5.835, 7.247, 18.041], [4.382, 2.192, 23.167], [4.541, 0.496, 19.766], [3.131, 5.688, 21.575], [7.148, 7.354, 19.942], [1.719, 3.94, 22.06], [3.137, 9.203, 21.577], [2.357, 1.965, 17.651], [5.863, 9.195, 21.785], [8.674, 2.348, 19.507], [4.44, 7.45, 19.557], [3.088, 3.943, 23.533], [9.64, 2.188, 23.176], [0.603, 5.689, 21.776], [4.996, 1.713, 14.035], [8.343, 7.443, 23.55], [6.973, 3.943, 22.076], [0.285, 3.939, 23.594], [4.887, 2.47, 18.324], [3.135, 2.19, 21.576], [9.924, 6.035, 18.036], [3.089, 7.444, 23.527], [10.16, 1.729, 18.401], [8.442, 8.945, 19.426], [9.847, 3.777, 13.479], [9.637, 5.688, 23.176], [7.515, 1.852, 14.16], [8.342, 3.941, 23.55], [8.392, 9.2, 21.594], [0.652, 7.66, 18.384], [0.289, 0.439, 23.597], [1.98, 7.537, 19.989], [6.977, 0.443, 22.079], [5.254, 9.306, 18.093], [5.862, 2.192, 21.786], [6.972, 7.443, 22.077], [2.066, 6.119, 17.851], [6.451, 1.355, 12.123], [7.593, 4.649, 13.989], [1.968, 0.464, 19.843], [7.97, 7.168, 14.641], [5.757, 8.801, 14.917], [2.437, 6.875, 15.543], [4.845, 5.228, 18.453], [10.26, 1.406, 13.678], [9.715, 7.923, 12.999], [2.038, 3.302, 10.394], [4.752, 6.807, 11.716], [7.248, 6.27, 11.666], [7.448, 2.237, 17.93], [7.142, 3.983, 19.846], [9.72, 7.475, 19.933], [2.818, 2.161, 15.256], [0.64, 3.985, 17.701]]}, "run_times": ["melt and quench of 2 cells with the learned potential PET-MAD, 64 runs (161 atoms): 2,054 to 5,359 s each on 4 vCPUs (AMD EPYC, Intel Xeon).", "r²SCAN relaxation, 128 runs (161 atoms): 134 to 1,491 s each on 16 vCPUs (AMD EPYC, Intel Xeon).", "HSE06 single point, 4 runs (161 atoms): 350 to 534 s each on 16 vCPUs (AMD EPYC)."]}